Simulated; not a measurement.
{"formula": "Zr2InC", "space_group": "P6_3/mmc", "property": "the elastic constants, and the bulk, shear and Young's moduli", "method": {"name": "small strains, starting from the crystal as relaxed in r²SCAN", "program": "our DFT code", "run_in": "r²SCAN", "as_run": ["Our DFT code strained the relaxed crystal, in r²SCAN."], "in_general": "The cell is strained slightly along each independent direction, its atoms are relaxed, and the elastic constants are read from the stresses, in the ground state's own method and magnetic order. The moduli are Hill's means for a dense polycrystal at 0 K. They say how a perfect crystal gives at first, and nothing of when it yields or breaks. Our DFT code, VASP or ABINIT gives the forces and stresses, and our own scripts fit the constants to them. Outside our DFT code they also relax the atoms, and they correct VASP's stress for its cutoff."}, "notes": ["Our DFT code strained the relaxed crystal, in r²SCAN."], "values": {"bulk_modulus_in_GPa": 127, "shear_modulus_in_GPa": 89, "Young's_modulus_in_GPa": 216}, "structure": {"cell": {"a": 3.363, "c": 15.029}, "sites": [["Zr", "4f", "1/3", "2/3", 0.5824], ["In", "2c", "1/3", "2/3", 0.25], ["C", "2a", 0, 0, 0]], "relaxed_in": "r²SCAN", "starting_structure": "a calculated one from the Materials Project"}, "notes_on_the_results": {"notes": ["Elastic constants in GPa (atoms relaxed under strains of about 2%, x along a and y in the plane of a and b): C₁₁ = 264, C₁₂ = 66.0, C₁₃ = 62.2, C₃₃ = 232, C₄₄ = 78.6.", "A polycrystal, by Hill's mean: bulk modulus 127 GPa, shear modulus 88.8 GPa, Young's modulus 216 GPa, Poisson's ratio 0.22."]}, "run_times": {"this_calculation": ["Our DFT code, r²SCAN relaxation in a fixed cell for the elastic constants, 4 runs (8 atoms, 2,000 k-points): from 16 s (3 steps) to 2.1 min (4 steps) on 16 vCPUs, summing to 4.0 min."]}}